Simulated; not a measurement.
{"material": "amorphous In₉₀Sn₅W₅ oxide", "family": "amorphous oxide semiconductors", "design": {"base": "In", "second": "Sn", "second_percent": 5, "third": "W", "third_percent": 5, "fourth": null, "fourth_percent": 0}, "nominal_atomic_percent": {"In": 34.62, "O": 61.54, "Sn": 1.92, "W": 1.92}, "method": "One cell of this glass, which learned potentials quenched from the melt and DFT then relaxed. One cell's values scatter about the glass's. Springs kept the hot anions from pairing. So fast a quench leaves more disorder than a real glass has, and the composition may really crystallise or unmix. VASP then calculated the cells in r²SCAN+rVV10 at one k-point, without spin. A cell counts as relaxed if no force is over 0.15 eV/Å. A learned potential proposes how the ions follow a strain or a field, and directions in which it slides are pinned. That can leave one cell's modulus a fifth too high. The moduli are Voigt's averages, an upper bound. Neighbours are counted within 1.32 times the cation's usual distance to its three nearest anions, and their means are over the cations. The mean bond length averages each kind of bond's median. The formation energy is from the elements' crystals and molecules, whose runs had their own cutoff and k-meshes, with no correction. The electrons' responses are plain r²SCAN's. ε∞ is from our DFT code, by perturbation theory on a 3×3×3 mesh, with the cells as VASP had relaxed them. The ions' part of κ is VASP's, with Born charges from a finite field at one k-point. The spectrum is VASP's, of independent electrons on a 3×3×3 mesh, with the empty bands raised by HSE06's shift. Tauc's line is fitted where α is 30,000 to 200,000 per cm, and no gap is given where it ends well below the cells' lowest transitions. The index is at 633 nm, from our DFT code's ε∞, with that spectrum's dispersion.", "check_against_measurements": {"summary": "Against measurements on dense films and bulk glasses of oxides and oxynitrides, this method's mean error, and its root-mean-square error in a change, were: density 1% low and 5% (45 cases); Young's modulus 18% low and 21% (29 cases); index 1% high and 3% (34 cases); dielectric constant κ 3% low and 37% (76 cases); Tauc gap 13% low and 23% (31 cases, and 1 with no value). Over amorphous materials of all sorts, they were 1% high and 2% for 50 bond lengths, and 1% high and 13% for 53 coordination numbers. No formation energy or thermal conductivity was compared. Those cases had ε∞ from VASP's finite field at one k-point, so the index and κ with our DFT code's ε∞ haven't been compared with measurements.", "properties": {"density": {"bar": "met", "least_change_taken_as_resolved": "12%"}, "Young's modulus": {"bar": "missed, with an error in a change of 21% (23% among films), against a bar of 11% and 64% for predicting no change", "least_change_taken_as_resolved": "26%"}, "refractive index": {"bar": "missed, with an error in a change of 4.1% among films, against a bar of 3.5% and 19% for predicting no change", "least_change_taken_as_resolved": "7%"}, "dielectric constant κ": {"bar": "missed, with an error in a change of 37% (45% among films), against a bar of 15% and 90% for predicting no change", "least_change_taken_as_resolved": "57%"}, "mean bond length": {"bar": "missed, with an error in a change of 2.7% among films, against a bar of 2% and 22% for predicting no change", "least_change_taken_as_resolved": "4%"}, "mean coordination number": {"bar": "missed, with an error in a change of 13% (15% among films), against a bar of 10% and 69% for predicting no change", "least_change_taken_as_resolved": "17%"}}}, "atoms_in_the_cell": {"In": 36, "O": 62, "Sn": 1, "W": 2}, "density_g_per_cm3": 6.945, "youngs_modulus_gpa": 94.603, "mean_coordination": 5.564, "mean_bond_length_angstrom": 2.14, "formation_energy_ev_per_atom": -1.806, "static_dielectric_constant": 16.961, "refractive_index": 2.203, "bulk_modulus_gpa": 85.62, "shear_modulus_gpa": 35.948, "electronic_dielectric_constant": 4.543, "hse06_gap_between_levels_at_gamma_ev": 2.259, "failures": [], "structure_from_the_learned_potential": {"cubic_cell_side_angstrom": 11.05, "positions_angstrom": {"In": [[5.693, 8.731, 10.779], [9.952, 6.138, 3.291], [3.16, 2.177, 7.306], [0.107, 2.205, 9.138], [8.758, 1.799, 3.654], [1.214, 7.61, 6.04], [6.663, 4.969, 3.414], [6.226, 4.542, 6.822], [0.141, 10.265, 10.491], [3.059, 0.238, 4.578], [5.833, 2.052, 4.671], [8.109, 10.743, 10.574], [3.429, 4.985, 5.49], [0.68, 3.253, 4.709], [11.028, 0.109, 5.064], [8.312, 5.225, 9.853], [9.262, 9.785, 7.414], [10.935, 7.352, 8.984], [4.104, 7.899, 7.733], [0.74, 4.537, 0.264], [0.576, 9.023, 2.732], [3.499, 0.398, 10.333], [8.354, 9.733, 3.461], [8.72, 2.646, 0.579], [8.391, 7.495, 0.918], [1.928, 10.154, 7.806], [9.418, 5.116, 6.525], [2.466, 7.401, 11.006], [4.19, 8.304, 3.05], [5.618, 10.901, 7.714], [5.795, 2.63, 10.267], [5.464, 0.441, 1.996], [2.94, 4.878, 8.74], [0.372, 1.326, 1.875], [2.079, 6.099, 2.825], [3.458, 3.24, 2.012]], "O": [[4.24, 7.326, 9.844], [5.2, 4.543, 1.972], [1.982, 3.619, 6.218], [9.644, 6.669, 10.474], [1.998, 3.027, 8.947], [7.676, 2.189, 8.878], [1.251, 1.463, 3.824], [1.386, 5.899, 9.814], [3.862, 9.951, 8.677], [10.029, 0.758, 7.948], [0.604, 7.131, 4.137], [8.129, 5.945, 2.334], [9.96, 0.983, 10.851], [4.635, 0.997, 6.083], [2.351, 4.199, 3.613], [1.45, 9.84, 4.388], [0.271, 5.808, 1.774], [4.227, 1.73, 3.332], [1.62, 2.789, 0.982], [1.313, 8.647, 9.858], [1.028, 10.495, 1.268], [9.504, 9.438, 9.58], [7.698, 0.219, 7.032], [1.85, 0.683, 6.419], [7.37, 2.759, 6.186], [9.867, 3.26, 7.589], [8.259, 7.922, 7.051], [4.494, 10.19, 3.532], [9.825, 1.804, 5.432], [6.946, 8.3, 4.29], [2.75, 6.292, 7.155], [4.325, 3.969, 7.337], [3.593, 6.701, 4.201], [5.161, 7.476, 1.438], [0.209, 9.003, 7.423], [4.723, 4.481, 9.934], [9.926, 0.086, 3.002], [2.301, 8.064, 1.938], [6.619, 9.965, 9.351], [10.106, 3.729, 10.32], [9.673, 8.246, 2.515], [4.359, 1.876, 0.607], [4.685, 1.468, 8.863], [7.561, 5.907, 5.316], [7.24, 3.965, 11.048], [5.324, 4.207, 4.905], [7.86, 5.136, 7.899], [2.998, 5.518, 0.893], [2.834, 8.864, 6.414], [10.125, 4.578, 4.668], [4.488, 10.192, 0.613], [6.831, 6.702, 10.661], [5.518, 6.563, 6.734], [1.529, 0.442, 9.478], [7.069, 1.233, 0.51], [9.944, 2.804, 2.221], [9.483, 9.769, 5.314], [10.861, 6.383, 7.163], [7.17, 2.988, 3.31], [5.776, 8.998, 6.677], [7.502, 9.376, 1.076], [7.052, 0.383, 3.541]], "Sn": [[5.119, 5.738, 0.376]], "W": [[8.569, 1.908, 7.353], [6.875, 7.665, 5.982]]}}, "structure_relaxed_by_dft": {"cubic_cell_side_angstrom": 11.03, "positions_angstrom": {"In": [[5.683, 8.708, 10.746], [9.927, 6.121, 3.283], [3.143, 2.172, 7.302], [0.101, 2.208, 9.132], [8.737, 1.799, 3.653], [1.224, 7.606, 6.018], [6.646, 4.97, 3.404], [6.207, 4.524, 6.829], [0.14, 10.25, 10.478], [3.057, 0.229, 4.582], [5.814, 2.055, 4.658], [8.096, 10.732, 10.56], [3.423, 4.978, 5.478], [0.685, 3.251, 4.688], [11.01, 0.1, 5.074], [8.314, 5.207, 9.841], [9.239, 9.754, 7.403], [10.918, 7.345, 8.966], [4.104, 7.882, 7.71], [0.743, 4.529, 0.256], [0.583, 9.006, 2.721], [3.475, 0.401, 10.33], [8.33, 9.712, 3.438], [8.688, 2.653, 0.606], [8.386, 7.494, 0.903], [1.929, 10.127, 7.806], [9.404, 5.11, 6.512], [2.472, 7.394, 10.981], [4.208, 8.284, 3.049], [5.607, 10.884, 7.704], [5.786, 2.623, 10.239], [5.455, 0.439, 1.989], [2.935, 4.884, 8.733], [0.367, 1.321, 1.871], [2.079, 6.091, 2.814], [3.448, 3.232, 2.005]], "O": [[4.236, 7.294, 9.815], [5.183, 4.533, 1.973], [1.974, 3.608, 6.209], [9.643, 6.655, 10.458], [1.988, 3.034, 8.946], [7.671, 2.201, 8.866], [1.244, 1.454, 3.822], [1.374, 5.9, 9.791], [3.864, 9.924, 8.684], [10.016, 0.744, 7.937], [0.598, 7.106, 4.128], [8.109, 5.942, 2.315], [9.934, 0.978, 10.859], [4.621, 0.992, 6.076], [2.343, 4.193, 3.607], [1.451, 9.81, 4.381], [0.268, 5.794, 1.77], [4.208, 1.73, 3.333], [1.611, 2.773, 0.976], [1.324, 8.647, 9.83], [1.058, 10.479, 1.26], [9.483, 9.402, 9.578], [7.691, 0.217, 7.033], [1.837, 0.677, 6.414], [7.332, 2.744, 6.176], [9.869, 3.247, 7.573], [8.25, 7.893, 7.046], [4.477, 10.178, 3.509], [9.772, 1.781, 5.444], [6.9, 8.284, 4.254], [2.737, 6.287, 7.137], [4.307, 3.957, 7.328], [3.588, 6.693, 4.204], [5.155, 7.454, 1.43], [0.207, 8.994, 7.394], [4.72, 4.468, 9.905], [9.914, 0.088, 2.996], [2.311, 8.051, 1.932], [6.617, 9.953, 9.336], [10.067, 3.725, 10.313], [9.659, 8.237, 2.496], [4.348, 1.872, 0.605], [4.672, 1.46, 8.848], [7.567, 5.902, 5.3], [7.209, 3.974, 0.012], [5.316, 4.203, 4.897], [7.848, 5.11, 7.889], [2.987, 5.49, 0.883], [2.845, 8.864, 6.394], [10.1, 4.556, 4.656], [4.483, 10.165, 0.606], [6.831, 6.701, 10.622], [5.511, 6.548, 6.707], [1.518, 0.453, 9.461], [7.049, 1.236, 0.517], [9.932, 2.819, 2.234], [9.451, 9.743, 5.294], [10.847, 6.371, 7.147], [7.158, 2.995, 3.284], [5.779, 8.988, 6.657], [7.481, 9.376, 1.087], [7.03, 0.382, 3.546]], "Sn": [[5.129, 5.716, 0.369]], "W": [[8.562, 1.905, 7.323], [6.868, 7.649, 5.955]]}}, "run_times": ["r²SCAN response to a field in our DFT code, 4 runs (99 to 101 atoms): 28 to 35 s each on one H100."]}